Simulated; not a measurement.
{"formula": "CaEu2UN4", "space_group": "I4/mmm", "property": "magnetic ground state among collinear orders", "method": {"name": "r²SCAN", "program": "dft", "known_error": "On compounds of Ce, Yb and the actinides in our tests, it told rightly whether a magnet has a net moment or is an antiferromagnet in 29 of 41, and gave moments to 30 of 43 that have no magnetic order. Its competing phases and elements may have used any of our builds. Put on one zero, their energies agreed within 0.13 meV per atom in nine of ten, but about one magnetic run in fifty ended in another state."}, "notes": ["The moments are spins alone, and a site's is that within a sphere whose radius is about 0.4 of its atom's shortest bond.", "A label such as N1 counts that element's sites, in the structure's order.", "The values with spin–orbit coupling rest on a further run, with no atom moved and the spins started along c. All the others leave it out. A small change in an actinide's spin doesn't show that the coupling matters little.", "The polarisation is averaged over about 0.1 eV.", "r²SCAN can make the volume of a compound of divalent Eu 5% too small. It also binds trivalent Eu too weakly, by about 0.6 eV for each Eu atom beyond its usual error, in our test against measurement.", "A partly filled 5f shell has several states in r²SCAN, and a calculation can end in one that is up to 0.1 eV per atom above the lowest, with another gap and another ranking of the magnetic orders. In our tests, r²SCAN's volumes for metals with moments on uranium ran from 4% too small to 7% too large. In our tests against measurement, r²SCAN bound U₂N₃ too strongly, by 0.12 to 0.15 eV per atom, though it had UN's formation energy right.", "The moments on uranium are the spins alone, without the orbital moment, which opposes the spin and is usually as large or larger. The real moments on uranium, and their order, may be quite different, and in many such metals they vanish.", "r²SCAN can give a metal moments that are too large, or that the real one lacks, and can choose the wrong order."], "caution": "Some of these results are doubtful; see the notes after them.", "structure": {"cell": {"a": 4.952, "c": 10.264}, "sites": [["Ca", "2a", 0, 0, 0], ["Eu", "4d", 0, 0.5, 0.25], ["U", "2b", 0, 0, 0.5], ["N", "4c", 0, 0.5, 0], ["N", "4e", 0, 0, 0.2956]], "relaxed_in": "r²SCAN", "starting_structure": "a calculated one, made by putting other elements into a structure from the Materials Project or the Crystallography Open Database and relaxing it with the learned potential PET-OMat"}, "values": {"magnetic_order": "ferromagnetic", "kind_of_order_is_decided_in_this_method": true, "net_moment_μB_per_formula_unit": 14.0, "magnetisation_T": 1.3, "site_moments_μB": {"Eu": 6.39, "U": 0.76, "N1": -0.12, "N2": -0.12}, "spin_polarisation_at_fermi_level_percent": 100, "whole_band_gap_of_the_insulating_spin_eV": 1.63, "with_spin_orbit": {"sizes_of_spin_moments_μB": {"Eu": 6.37, "U": 0.66}, "net_spin_moment_μB_per_formula_unit": 13.9}, "without_it_on_the_same_k_points": {"sizes_of_spin_moments_μB": {"Eu": 6.39, "U": 0.76}, "net_spin_moment_μB_per_formula_unit": 14.0}, "list_of_orders": [{"order": "parallel spins", "energy_meV_per_magnetic_atom": 0}, {"order": "spins opposed in none of the U–U pairs at 4.95 Å, all at 6.21 Å, all of the Eu–Eu pairs at 5.13 Å and half of the Eu–U pairs at 3.57 Å", "energy_meV_per_magnetic_atom": 19.3}, {"order": "Eu opposed to U (spins opposed in none of the U–U pairs at 4.95 Å, none at 6.21 Å, none of the Eu–Eu pairs at 5.13 Å and all of the Eu–U pairs at 3.57 Å)", "energy_meV_per_magnetic_atom": 24}, {"order": "spins opposed in all of the U–U pairs at 4.95 Å, half at 6.21 Å, none of the Eu–Eu pairs at 5.13 Å and half of the Eu–U pairs at 3.57 Å", "energy_meV_per_magnetic_atom": 25}]}, "ground_state": {"method": "r²SCAN", "program": "dft", "energy_above_hull_meV_per_atom": 23}, "notes_on_the_results": {"notes": ["By their coarse meshes of k-points, the list's energies can be several meV off.", "Its Eu has a moment of about 6 μB, which marks it as trivalent, or nearly so. The real trivalent ion has no moment in its ground state, since its orbital moment, which is left out here, cancels its spin. r²SCAN also puts its one empty majority-spin 4f level at or just above the Fermi level, which closes any real gap or makes it far too narrow.", "The pairs of U spins that N bridges at over 140° are U–N–U at 4.95 Å (180°).", "This is the lowest state found from 13 collinear starts. The list's distances and energies, per Eu or U atom, are from rougher runs with fewer k-points, on the structure relaxed from parallel spins. With the two compared states relaxed and with the full k-points, the best other state (spins opposed in none of the U–U pairs at 4.95 Å, none at 6.21 Å, all of Eu–Eu at 5.13 Å and half of Eu–U at 3.57 Å) lies 17.1 meV per Eu or U atom higher. The list leaves out further states, from +26 up.", "It is a half-metal, with its gap in the minority spin. r²SCAN puts europium's filled 4f states too high, which often closes a gap, and then makes its magnetic order and spin polarisation unreliable. In that functional the crystal's electrons nearly fill whole bands, so the real one may well be a semiconductor. DFT can miss strong correlation in the 5f bands of uranium, so the real states at the Fermi level may be quite different."]}}